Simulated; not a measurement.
{"formula": "Rb3Mn2PdCl9", "space_group": "P-3m1", "property": "electric field gradients and quadrupole couplings", "method": {"name": "r²SCAN+U+rVV10 (U = 1.7 eV on Mn)", "program": "dft", "known_error": "In our tests on 74 crystals, none a known magnet or with a U, 83 quadrupole couplings lay typically 10% from the measured ones, but small ones can be far off, and in four salts with nearly degenerate d orbitals Fe's Mössbauer splittings were mostly 1.6 to 3 times too large."}, "notes": ["The gradients are for atoms at rest. Vzz is the tensor's principal value of largest size. A coupling is the size of eQVzz/h, for the isotope's tabulated quadrupole moment Q (Stone, IAEA, INDC(NDS)-0833, 2021). A site's number counts its element's sites in the structure's order.", "The gradients are those of the magnetic state, whose order, uneven filling of the orbitals or slight distortion can give a site a gradient or an asymmetry that the structure's symmetry forbids. Where it makes a site's atoms differ, the largest is given. An NQR line leaves out the hyperfine field of that order, which would split it.", "The remaining notes are on the crystal's structure and ground state.", "r²SCAN+U+rVV10 can choose the wrong magnetic order, or give one to a crystal that really has none."], "caution": "The crystal's structure or ground state is in some doubt; see the notes after the results.", "structure": {"cell": {"a": 7.066, "c": 8.654}, "sites": [["Rb", "1a", 0, 0, 0], ["Rb", "2d", "1/3", "2/3", 0.3363], ["Mn", "2d", "1/3", "2/3", 0.832], ["Pd", "1b", 0, 0, 0.5], ["Cl", "3e", 0.5, 0, 0], ["Cl", "6i", 0.1673, 0.8327, 0.6681]], "relaxed_in": "r²SCAN+U+rVV10 (U = 1.7 eV on Mn)", "starting_structure": "a calculated one from the Alexandria database"}, "values": {"sites": {"Rb1": {"Vzz_1e21_V_per_m2": -0.178, "asymmetry": 0.0, "isotope": "87Rb", "quadrupole_coupling_size_MHz": 0.576, "highest_NQR_line_MHz": 0.288}, "Rb2": {"Vzz_1e21_V_per_m2": 0.088, "asymmetry": 0.0, "isotope": "87Rb", "quadrupole_coupling_size_MHz": 0.284, "highest_NQR_line_MHz": 0.142}, "Mn": {"Vzz_1e21_V_per_m2": 0.014, "asymmetry": 0.0, "isotope": "55Mn", "quadrupole_coupling_size_MHz": 0.108, "highest_NQR_line_MHz": 0.032}, "Pd": {"Vzz_1e21_V_per_m2": null}, "Cl1": {"Vzz_1e21_V_per_m2": 10.4, "asymmetry": 0.0, "Vzz_axis": "towards a neighbouring Mn", "isotope": "35Cl", "quadrupole_coupling_size_MHz": 20.5, "highest_NQR_line_MHz": 10.2}, "Cl2": {"Vzz_1e21_V_per_m2": 14.9, "asymmetry": 0.0, "Vzz_axis": "along its bonds to Mn and Pd", "isotope": "35Cl", "quadrupole_coupling_size_MHz": 29.5, "highest_NQR_line_MHz": 14.7}}}, "ground_state": {"method": "r²SCAN+U+rVV10", "program": "dft", "energy_above_hull_meV_per_atom": 15, "magnetic_order": "antiferromagnetic"}, "notes_on_the_results": {"notes": ["In 10²¹ V/m², Vzz comes out as +0.08 (asymmetry 0.00) at Pd. That isn't given as a value, since it's what is left of large parts that cancel, on which our codes have disagreed.", "By Löwdin's projections, Cl1's p orbital along the axis of Vzz holds 1.80 electrons, and the two across it 1.95 each on average; Cl2's p orbital along the axis of Vzz holds 1.72 electrons, and the two across it 1.95 each on average. These counts move charge from anions to cations, so they compare only between sites with like neighbours, and to about 0.03 electron. In our tests such counts followed large changes of a gradient, but not always those of about 10%.", "The remaining notes are on the crystal's structure and ground state.", "The crystal has moments on Pd, which has no U, and in our tests on such compounds the gap in r²SCAN+U+rVV10 was typically a third of HSE06's."]}, "run_times": {"this_property": ["r²SCAN+U+rVV10 single point with electric field gradients (30 atoms, 72 k-points, spin-polarised): 88 s on 16 vCPUs (Intel Xeon).", "r²SCAN+U+rVV10 single point (30 atoms, 72 k-points, spin-polarised): 2.1 min on 16 vCPUs (Intel Xeon).", "Together these used 57 vCPU-minutes."]}}